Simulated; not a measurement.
{"property": "core-level binding energies and their shifts (XPS)", "surface": "bare NiAl(110)", "species": "SiH3(NiPr2) ((diisopropylamino)silane), adsorbed whole. Its Si is bonded to 2 Ni of the surface; 2 of its H are each bonded to 1 Ni of the surface.", "structure_from": "r²SCAN+rVV10 in our DFT code relaxed it, after a search with a learned potential. It's the lowest structure found in which the adsorbate stays whole, and its reactions, which may lead lower, weren't searched for. In that functional it lies at -1.66 eV from the clean slab and the free adsorbate.", "series": ["Core levels after adsorption of the monoaminosilanes on bare NiAl(110), changing the amino group", "Core levels after adsorption of SiH3(NiPr2) on bare silicides and aluminides, changing the compound"], "slab": "The slab was cut from the bulk crystal, with 4 atomic layers. The lowest 2 are held at the bulk's places. Here its cell has 32 Ni, 32 Al, Si, 17 H, 6 C and N in all, on 0.92 nm², which makes 1.08 of the added species per nm².", "definition": "A binding energy is the energy that takes one electron out of that atom's core shell, with the other electrons relaxed and the nuclei held, as in the main line of an X-ray photoelectron spectrum (XPS). It counts from the Fermi level. For a shift from a gas, the clean face's work function is added. A shift is this line less the other, so that a positive one is a higher binding energy. Its initial-state part is the change in the depth of the shell's Kohn–Sham level without a hole, and its final-state part is the rest, which is negative where the hole is better screened. Satellites, multiplets and vibrations are left out.", "method": "Plane-wave PAW DFT in VASP 6.6.1, in r²SCAN, RPBE and PBEsol, all on that one structure, with a cutoff of 450 eV, real-space projectors, Gaussian smearing of 0.15 eV, a Γ-centred 3×3 mesh, and the Coulomb kernel cut off across the vacuum. The PAW files are Ni, Al_GW, Si_GW, H, C and N_GW. Each energy is the difference of two self-consistent total energies, with and without the hole (ΔSCF). The hole is spherical and has no spin, and the rest of the core is frozen. The runs have no spin. The electron goes to the Fermi level. Our own classical correction, for a charge and its mirror image with the calculated dipole, takes out the repulsion of the hole's periodic images. Charges are Bader's, from critic2, and count the hole's own. They're only a rough guide to a shift, since a hole makes its atom's basin swell, and the border between two atoms of one element moves easily. So a species' gain of Bader electrons overstates what the hole draws from the slab, most of all where its atom is bonded to the surface. A bond here is a distance within about 0.4 Å of the sum of two covalent radii. For H that is 0.3 Å, but one of the species' that bridges to the surface stays bonded until it's about a fifth further off than in the free molecule.", "scale": "The calculation gives only differences, so each functional is made to match one measured line of each element, which no shift depends on: Si 2p3/2 at 107.1 eV in SiH4 gas (our estimate from the 107.3 eV that Ozaki et al., 2016 give for Si 2p, which we take for the doublet's centre); N 1s at 405.52 eV in NH3 gas (as given by Jana and Herbert, 2023); C 1s at 290.84 eV in CH4 gas (as given by Wang and Chong, 2025); Ni 2p3/2 at 852.8 eV from the Fermi level in NiAl (as given by Hsu et al., 1988); Al 2p3/2 at 72.7 eV from the Fermi level in aluminium (as given by Preobrajenski et al., 2021).", "known_errors": "Our lab check was on faces of metals, clean and with atoms or small molecules. r²SCAN missed 19 measured shifts of the substrate's own top atoms by 0.07 eV on average, or 20% of their mean size (RPBE by 0.06 eV and PBEsol by 0.06 eV), and by 0.1 at most, and had the right sign in 15 of the 15 of 0.2 eV or more. It missed 34 binding energies by 0.20 eV on average, or 0.05% (RPBE by 0.26 eV and PBEsol by 0.27 eV), and by 0.7 at most. In a change of those from one species or surface to another it missed by 0.29 eV, or 23% of the changes' mean size. That met our own marks. It had no case like this one, with such a species on this sort of substrate, so these values' errors may be larger. The scale of Al is set in a metallic crystal, and carries over to other materials less well. On such scales r²SCAN's binding energies of gases were off from measurements by -0.1 to +0.1 eV for Sn, -1.2 to -0.3 eV for Ti, -1.1 to -0.3 eV for Cr, +0.3 to +0.4 eV for Fe and +0.2 to +0.9 eV for Co (at most 0.3%), and no other element was tested. A distance between such a line and another element's has that error too, and shifts between like compounds should be surer. On the molecules by which we chose the PAW files, r²SCAN's shifts differed on average from those of all-electron PySCF, whose whole core relaxes, by 0.18 eV for Si (7%; 6 molecules; 0.11 eV in the final-state part alone), 0.04 eV for N (1%; 8 molecules; 0.02 eV in the final-state part alone), 0.05 eV for C (1%; 10 molecules; 0.03 eV in the final-state part alone), 0.08 eV for Ni (8%; 3 molecules; 0.23 eV in the final-state part alone) and 0.15 eV for Al (6%; 6 molecules; 0.09 eV in the final-state part alone). In tests on Al, Cu or Ru, a line moved by 0.02 eV on average and 0.07 at most with the holes twice as far apart, at the same coverage (6 holes, in PBEsol); by 0.01 eV on average and 0.02 at most with a finer k-mesh (6 holes, in PBEsol); by 0.04 eV on average and 0.14 at most with a cutoff of 600 eV and exact projectors (6 holes, in r²SCAN). At the top of a tall species the holes' distance moved one by 0.11 eV. No thicker slab of a metal was tested. No shift of a surface species from a free molecule was checked against measurements, and such a one also has the error of the face's vacuum level. The lines are for this coverage, and include the field of the species in the other cells. In three PBEsol tests outside metals, a quarter of the coverage moved a line by 0.14 to 0.37 eV, or 14 to 27% of the species' change to the vacuum level. A line also depends on its structure: bonds 0.02 Å shorter moved one molecule's Hf 4f by 0.22 eV.", "doubts_on_the_structure": ["It counts as whole, but has 1 Si–H bond stretched by over 18%, and so has gone part of the way to a reaction."], "substrate": {"about": "Its own lines are of a hole in a supercell of 128 atoms of the bulk crystal, at the slab's calculated lattice. The scales' crystals have lattices of their own, so even a pure metal's line can differ a little from the one that sets its scale.", "binding_energy_eV": {"Ni 2p3/2": {"r²SCAN": 852.87, "RPBE": 852.87, "PBEsol": 852.87}, "Al 2p3/2": {"r²SCAN": 72.42, "RPBE": 72.48, "PBEsol": 72.46}}, "clean_face's_work_function_eV": {"r²SCAN": 4.83, "RPBE": 4.62, "PBEsol": 4.81}, "work_function_with_the_species_in_r²SCAN_eV": 3.8}, "lines": [{"line": "Si 2p3/2", "atom": "Si1", "which_is": "Si in SiH3(NiPr2), bonded to 3 H and N, and to 2 Ni of the surface", "atoms_like_it_with_itself": 1, "bond_lengths_ang": {"H": [1.5, 1.73, 1.77], "N": [1.75], "surface Ni": [2.28, 2.32]}, "height_over_the_clean_face's_outermost_heavy_atom_ang": 1.9, "binding_energy_eV": {"r²SCAN": 100.44, "RPBE": 100.46, "PBEsol": 100.45}, "shifts": [{"from": "free SiH3(NiPr2)'s Si bonded to 3 H and N", "eV": {"r²SCAN": -1.15, "RPBE": -1.28, "PBEsol": -1.12}, "initial-state_part_in_r²SCAN_eV": 1.81, "final-state_part_in_r²SCAN_eV": -2.96}], "in_r²SCAN": {"bader_charge_without_and_with_the_hole_e": [2.12, 1.08], "species'_gain_of_bader_electrons_with_the_hole": 1.07, "correction_for_the_hole's_images_already_included_eV": -0.01}}, {"line": "N 1s", "atom": "N2", "which_is": "N in SiH3(NiPr2), bonded to 2 C and Si", "atoms_like_it_with_itself": 1, "bond_lengths_ang": {"C": [1.48, 1.49], "Si": [1.75]}, "height_over_the_clean_face's_outermost_heavy_atom_ang": 2.9, "binding_energy_eV": {"r²SCAN": 398.02, "RPBE": 398.08, "PBEsol": 398.21}, "shifts": [{"from": "free SiH3(NiPr2)'s N bonded to 2 C and Si", "eV": {"r²SCAN": -0.78, "RPBE": -0.9, "PBEsol": -0.79}, "initial-state_part_in_r²SCAN_eV": 1.48, "final-state_part_in_r²SCAN_eV": -2.26}], "in_r²SCAN": {"bader_charge_without_and_with_the_hole_e": [-1.51, -1.32], "species'_gain_of_bader_electrons_with_the_hole": 0.63, "correction_for_the_hole's_images_already_included_eV": -0.1}}, {"line": "C 1s", "atom": "C3", "which_is": "C in SiH3(NiPr2), bonded to H, N and 2 C", "atoms_like_it_with_itself": 2, "bond_lengths_ang": {"H": [1.1], "N": [1.48], "C": [1.52, 1.53]}, "height_over_the_clean_face's_outermost_heavy_atom_ang": 3.3, "doubt": "With a hole in every cell the work function is under 2 eV, so the species probably draws too many electrons. In one such test, putting the holes twice as far apart cut those by 30%, and the line by 0.11 eV.", "binding_energy_eV": {"r²SCAN": 285.7, "RPBE": 285.71, "PBEsol": 285.75}, "shifts": [{"from": "free SiH3(NiPr2)'s C bonded to H, N and 2 C", "eV": {"r²SCAN": -0.84, "RPBE": -0.95, "PBEsol": -0.86}, "initial-state_part_in_r²SCAN_eV": 0.98, "final-state_part_in_r²SCAN_eV": -1.82}], "in_r²SCAN": {"bader_charge_without_and_with_the_hole_e": [0.37, -0.71], "species'_gain_of_bader_electrons_with_the_hole": 0.53, "correction_for_the_hole's_images_already_included_eV": -0.14}}, {"line": "C 1s", "atom": "C4", "which_is": "C in SiH3(NiPr2), bonded to 3 H and C", "atoms_like_it_with_itself": 4, "bond_lengths_ang": {"H": [1.09, 1.09, 1.09], "C": [1.52]}, "height_over_the_clean_face's_outermost_heavy_atom_ang": 3.4, "doubt": "With a hole in every cell the work function is under 2 eV, so the species probably draws too many electrons. In one such test, putting the holes twice as far apart cut those by 30%, and the line by 0.11 eV.", "binding_energy_eV": {"r²SCAN": 284.59, "RPBE": 284.64, "PBEsol": 284.59}, "shifts": [{"from": "free SiH3(NiPr2)'s C bonded to 3 H and C", "eV": {"r²SCAN": -0.89, "RPBE": -1.01, "PBEsol": -0.93}, "initial-state_part_in_r²SCAN_eV": 0.86, "final-state_part_in_r²SCAN_eV": -1.75}], "in_r²SCAN": {"bader_charge_without_and_with_the_hole_e": [-0.03, -1.09], "species'_gain_of_bader_electrons_with_the_hole": 0.46, "range_of_the_like_atoms'_initial-state_shifts_from_this_one_eV": [-0.05, 0.18], "correction_for_the_hole's_images_already_included_eV": -0.15}}, {"line": "Ni 2p3/2", "atom": "Ni5", "which_is": "surface Ni bonded to H, 6 Al and 4 Ni, and to Si of the species", "atoms_like_it_with_itself": 2, "bond_lengths_ang": {"H": [1.55], "Al": [2.51, 2.52, 2.52, 2.53, 2.55, 2.56], "Ni": [2.8, 2.89, 2.94, 2.95], "species Si": [2.32]}, "height_over_the_clean_face's_outermost_heavy_atom_ang": 0.0, "binding_energy_eV": {"r²SCAN": 853.3, "RPBE": 853.27, "PBEsol": 853.26}, "shifts": [{"from": "the substrate's own line", "eV": {"r²SCAN": 0.43, "RPBE": 0.4, "PBEsol": 0.39}, "initial-state_part_in_r²SCAN_eV": 0.48, "final-state_part_in_r²SCAN_eV": -0.05}], "in_r²SCAN": {"bader_charge_without_and_with_the_hole_e": [-1.34, -0.56], "range_of_the_like_atoms'_initial-state_shifts_from_this_one_eV": [0.0, 0.11], "correction_for_the_hole's_images_already_included_eV": 0.0}}], "agreement_of_the_functionals": {"shifts_whose_sign_they_agree_on": 5, "shifts_whose_sign_they_disagree_on": 0, "their_mean_span": "0.11 eV, or 13% of the shifts' mean size"}, "clean_face's_top_atoms'_binding_energies_in_r²SCAN_eV": ["Ni bonded to 6 Al and 4 Ni, 0.2 Å deep: 852.50", "Ni bonded to 8 Al and 6 Ni, 2.1 Å deep: 852.83"], "structure": {"about": "In Å, with z along the outward normal. The atoms with lines are numbered, and the rest of the species and the slab's nearest atoms follow.", "cell_ang": [[11.43, 0.0, 0.0], [-5.715, 8.082, 0.0], [0.0, 0.0, 22.0]], "atoms": ["Si1 0.00 0.00 0.00", "N2 0.11 1.37 1.08", "C3 1.44 1.90 1.46", "C4 -2.09 2.46 1.58", "Ni5 -1.43 0.05 -1.82", "H 1.73 -0.16 -0.35", "H -1.70 0.07 -0.30", "H -0.05 -1.30 0.75", "C 2.06 1.14 2.63", "C 1.41 3.41 1.71", "C -0.95 1.60 2.10", "C -1.48 0.31 2.73", "H 1.47 1.25 3.54", "H 2.14 0.07 2.40", "H 3.06 1.52 2.84", "H 2.08 1.74 0.59", "H 0.86 3.67 2.62", "H 0.95 3.92 0.86", "H 2.43 3.78 1.81", "H -0.46 2.16 2.91", "H -2.71 1.91 0.87", "H -1.71 3.35 1.08", "H -2.74 2.77 2.40", "H -0.68 -0.31 3.12", "H -2.16 0.56 3.55", "H -2.05 -0.28 2.01", "Ni 1.37 0.02 -1.83", "Al -2.92 2.07 -1.90", "Al -0.04 0.02 -3.92", "Al -0.03 2.15 -1.86", "Al -2.91 -2.00 -1.88", "Al -2.88 0.03 -3.92", "Al -0.04 -2.09 -1.93", "Al 2.85 2.07 -1.91", "Al -2.87 6.06 -1.88", "Ni -1.45 2.02 -3.92", "Ni -4.36 0.03 -2.05", "Ni -1.47 -1.98 -3.96", "Ni 1.41 4.08 -2.05", "Ni 4.29 0.03 -2.05", "Ni -1.47 4.08 -2.06"]}, "run_times": ["the ground state of a slab in VASP, in PBEsol and then RPBE and then r²SCAN (89 atoms): 1,299 s on 16 vCPUs (Intel Xeon).", "a core hole of a slab in VASP, in PBEsol and then RPBE and then r²SCAN, 5 runs (89 atoms): 749 to 1,470 s each on 16 vCPUs (AMD EPYC, Intel Xeon)."]}